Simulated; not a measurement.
{"formula": "Ba4Mn3PuO12", "space_group": "C2/m", "property": "magnetic ground state among collinear orders", "method": {"name": "r²SCAN+U (U = 1.7 eV on Mn)", "program": "dft", "known_error": "On oxides and halides with a U in our tests, it told rightly whether a magnet has a net moment or is an antiferromagnet in 158 of 184, missed measured ordered moments by 0.3 μB on average, and gave an order to 10 of 11 that really have none."}, "notes": ["The moments are spins alone, and a site's is that within a sphere whose radius is about 0.4 of its atom's shortest bond.", "A label such as Mn1 counts that element's sites, in the structure's order.", "The values with spin–orbit coupling rest on a further run, with no atom moved and the spins started along c. All the others leave it out. A small change in an actinide's spin doesn't show that the coupling matters little.", "A partly filled 5f shell has several states in r²SCAN, and a calculation can end in one that is up to 0.1 eV per atom above the lowest, with another gap and another ranking of the magnetic orders. An order of the 5f electrons can distort a crystal far more here than it really does: in our tests it strained a cubic one by 3.5%.", "The moments on plutonium are the spins alone, without the orbital moment, which opposes the spin and is usually as large or larger. The real moments on plutonium, and their order, may be quite different, or they may vanish.", "The fillings of the 5f orbitals in these states weren't compared, so some of the difference between them may not be a coupling of the spins.", "r²SCAN puts the filled 5f levels of plutonium too high and the empty ones too low, so the real gap may be much wider than r²SCAN's, as it was by 1.5 to 2 eV in our tests of three dioxides.", "With spin–orbit coupling a gap in r²SCAN+U is usually too narrow, so it needn't be nearer the real one than the gap without."], "caution": "Some of these results are doubtful; see the notes after them.", "structure": {"cell": {"a": 10.071, "b": 5.808, "c": 10.164, "beta": 110.05}, "sites": [["Ba", "4i", 0.2222, 0, 0.6549], ["Ba", "4i", 0.3678, 0, 0.1051], ["Mn", "2a", 0, 0, 0], ["Mn", "4i", 0.0832, 0, 0.2623], ["Pu", "2d", 0, 0.5, 0.5], ["O", "4i", 0.107, 0, 0.8781], ["O", "4i", 0.2718, 0, 0.379], ["O", "8j", 0.0318, 0.238, 0.3613], ["O", "8j", 0.1148, 0.2193, 0.1285]], "relaxed_in": "r²SCAN+U (U = 1.7 eV on Mn)", "starting_structure": "a guess, made by putting other elements into another crystal's structure, and relaxing or resizing it with learned potentials"}, "values": {"magnetic_order": "antiferromagnetic", "kind_of_order_is_decided_in_this_method": true, "net_moment_μB_per_formula_unit": 0.0, "site_moments_μB": {"Mn1": [2.55, -2.55], "Mn2": [2.62, -2.62], "Pu": [3.38, -3.38], "O3": [0.03, -0.03]}, "with_spin_orbit": {"sizes_of_spin_moments_μB": {"Mn": 2.61, "Pu": 3.2}}, "without_it_on_the_same_k_points": {"sizes_of_spin_moments_μB": {"Mn": 2.6, "Pu": 3.38}}, "list_of_orders": [{"order": "the ground state's order (spins opposed in all of the Mn–Mn pairs at 2.53 Å and 1/3 of the Mn–Pu pairs at 4.05 Å)", "energy_meV_per_magnetic_atom": -29}, {"order": "spins opposed in all of the Mn–Mn pairs at 2.53 Å and 2/3 of the Mn–Pu pairs at 4.05 Å", "energy_meV_per_magnetic_atom": -19.1}, {"order": "spins opposed in all of the Mn–Mn pairs at 2.53 Å and none of the Mn–Pu pairs at 4.05 Å", "energy_meV_per_magnetic_atom": -16.3}, {"order": "parallel spins", "energy_meV_per_magnetic_atom": 0}, {"order": "spins opposed in all of the Mn–Mn pairs at 2.53 Å and all of the Mn–Pu pairs at 4.05 Å", "energy_meV_per_magnetic_atom": 12.9}, {"order": "Mn opposed to Pu (spins opposed in none of the Mn–Mn pairs at 2.53 Å and all of the Mn–Pu pairs at 4.05 Å)", "energy_meV_per_magnetic_atom": 25}]}, "ground_state": {"method": "r²SCAN+U", "program": "dft", "energy_above_hull_meV_per_atom": 0}, "notes_on_the_results": {"notes": ["By their coarse meshes of k-points, the list's energies can be several meV off.", "The crystal's relaxation began in space group R-3m with 20 atoms in the primitive cell, and didn't keep that symmetry.", "Spins are opposed in all of the Mn1–Mn2 pairs at 2.51 Å. The spins form alternating (012) layers, 1.8 Å apart. The pairs that O bridges at over 140° are Mn–O–Pu at 4.04 Å (172°), all parallel; and Mn–O–Pu at 4.06 Å (175°), all opposed.", "This is the lowest state found from 12 collinear starts. The list's distances and energies, per Mn or Pu atom, are from rougher runs with fewer k-points, on the structure relaxed from parallel spins. With the two compared states relaxed and with the full k-points, this state lies 39 meV per Mn or Pu atom below parallel spins. The list leaves out further states, from −15.5 up.", "The ground state's band edges weren't searched for again with spin–orbit coupling, so its gap with that may be too wide."]}}